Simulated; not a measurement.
{"formula": "TlBi2NiO6", "space_group": "R3", "property": "refractive index and optical absorption", "method": {"name": "r²SCAN+U by independent particles, moved to HSE06's gap, without excitons, local fields, phonons or spin–orbit coupling", "program": "dft", "known_error": "We have no test on magnets, and in our tests on 54 other crystals with direct gaps over 1.2 eV, it missed the refractive index measured below the gap by 3% on average."}, "notes": ["HSE06 can hold up moments and open a false gap in a compound that is really a metal, as many with one d electron or a mixed valence are.", "The onsets share the error of HSE06's gap. In our tests on 44 magnetic insulators of 3d metals, HSE06 missed the measured gap, mostly an edge of absorption, by 0.7 eV on average, and was usually too wide.", "Coordinates of k are in the reciprocal axes of the conventional cell.", "The remaining notes are on the crystal's structure and ground state.", "In our tests on oxides of divalent Mn or Ni, the gap in r²SCAN with a U was mostly too narrow, by up to 1.8 eV.", "r²SCAN+U can choose the wrong magnetic order, or give one to a crystal that really has none."], "caution": "Some of these results are doubtful; see the notes after them.", "structure": {"cell": {"a": 5.719, "c": 14.714}, "sites": [["Tl", "3a", 0, 0, 0], ["Bi", "3a", 0, 0, 0.2169], ["Bi", "3a", 0, 0, 0.7295], ["Ni", "3a", 0, 0, 0.5139], ["O", "9b", 0.0135, 0.2838, 0.6101], ["O", "9b", 0.0189, 0.6177, 0.7831]], "relaxed_in": "r²SCAN+U (U = 2.4 eV on Ni)", "starting_structure": "a calculated one from the Alexandria database"}, "values": {"refractive_index_at_long_wavelengths": 2.79, "electronic_permittivity": 7.79, "refractive_index_at_589_nm": 2.84, "refractive_index_at_589_nm_by_polarisation": {"across c": 3.02, "along c": 2.45}, "birefringence_at_long_wavelengths": 0.119, "birefringence_at_589_nm": 0.569, "abbe_number": null, "onset_of_direct_absorption_at_1_per_μm_eV": 1.18, "onset_above_band_gap_eV": 0.35, "onset_of_direct_absorption_at_10_per_μm_eV": 1.23, "direct_absorption_at_589_nm_per_μm": 6.9, "efficiency_of_an_ideal_solar_cell_0.5_μm_thick_by_direct_absorption_percent": 18.8}, "ground_state": {"method": "r²SCAN+U", "program": "dft", "energy_above_hull_meV_per_atom": 97, "magnetic_order": "ferromagnetic"}, "notes_on_the_results": {"notes": ["Every transition is moved up by 0.60 eV, which makes the least direct gap 1.18 eV, as in HSE06. The band gap in HSE06 is 0.83 eV, and without a phonon or the flip of a spin nothing is absorbed between the two.", "The transition across r²SCAN+U's least direct gap, at the zone-boundary point k = (0, 0, 1.5), is weak: its Kane energy 2|p|²/m is 0.28 eV, as a mean over polarisations (0.00 across c and 0.83 along c). No transition at that point up to 3.0 eV higher has a mean Kane energy of 1 eV. But absorption is strong just above that gap, so the transition across the least direct gap doesn't describe the edge.", "Up to 8 eV, the mean ε₂, smoothed by 0.1 eV, has peaks of 8.4 at 1.3 eV, 4.7 at 3.4 eV, 6.6 at 5.4 eV and 6.3 at 7.4 eV.", "Light of 589 nm lies above the direct gap, so the index there is the real part of a complex one, which we haven't tested and which can change fast with the wavelength. The mean index rises by 0.2434 from 656 to 486 nm, for an Abbe number of 7.5, which doesn't count, since the crystal absorbs at or near those wavelengths.", "Sunlight (AM1.5G) offers 52.8 mA/cm² above the band gap of 0.83 eV, of which a film 500 nm thick on a mirror, with no reflection at its front, absorbs 37.8 by direct transitions. With only the radiative loss of a perfect absorber with that gap, a film's efficiency would be 18.8%. That is as uncertain as the absorption near the edge.", "The shift exceeds the gap that it corrects, so the strength of the absorption near the edge is uncertain. Where that absorption is strong, the index is uncertain too, even at long wavelengths. In a magnet one shift for all transitions is crude, and those within an ion's own shell, which colour many such crystals, are missing. If p, d or f levels of Tl and Bi form a band edge, spin–orbit coupling mixes them, which can brighten a weak or forbidden transition, though not one that parity forbids."]}, "run_times": {"this_property": ["HSE06 single point with band energies, 2 runs (10 atoms, 4×4×4 k-mesh, bands at 2 k-points, spin-polarised): 43 to 49 s each on 16 vCPUs (AMD EPYC).", "PBEsol+U single point, 2 runs (10 atoms, 16 k-points, spin-polarised): 4 s each on 4 vCPUs (AMD EPYC).", "PBEsol+U search for the lowest filling of the orbitals (10 atoms, 16 k-points, spin-polarised, light settings): 5 s on 4 vCPUs (AMD EPYC).", "r²SCAN+U single point with independent-particle optics (10 atoms, 392 k-points, 86 bands, k·p interpolation between the k-points, spin-polarised): 45 s on 16 vCPUs (AMD EPYC).", "r²SCAN+U single point with independent-particle optics (10 atoms, 392 k-points, 1 k-point for the optics, 19 empty bands, spin-polarised): 40 s on 16 vCPUs (AMD EPYC).", "Together these used 48 vCPU-minutes."]}}